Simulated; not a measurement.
{"formula": "TbO(OH)", "space_group": "P2_1/m", "property": "electric field gradients and quadrupole couplings", "method": {"name": "r²SCAN", "program": "our DFT code", "known_error": "In our tests on 74 crystals, 83 quadrupole couplings of various elements lay typically 10% from the measured ones, and within 25% four times in five, though small ones can be far off."}, "notes": ["The gradients are for atoms at rest. Vzz is the tensor's principal value of largest size. A coupling is the size of eQVzz/h, for the isotope's tabulated quadrupole moment Q (Stone, IAEA, INDC(NDS)-0833, 2021). A site's number counts its element's sites in the structure's order.", "Our tests had no ²H. Where water or a CH₃, NH₃ or NH₄ group turns, a measured coupling is an average, and can be far smaller.", "Any hyperfine field from the 4f moments of Tb is left out.", "The remaining notes are on the crystal's structure and ground state.", "Tb is calculated as trivalent, with its 4f electrons held in the core, so their moment and levels are left out. Its PAW file is pslibrary's, regenerated with an added f projector that was set by agreement with VASP.", "The gap in r²SCAN is usually too narrow, but the 4f levels that are left out, above all Pr's and Tb's, can really lie inside a wide gap, and make the real one narrower still."], "structure": {"cell": {"a": 4.314, "b": 3.661, "c": 6.001, "beta": 108.97}, "sites": [["Tb", "2e", 0.1668, 0.25, 0.3104], ["O", "2e", 0.7345, 0.25, 0.4508], ["O", "2e", 0.7489, 0.25, 0.9382], ["H", "2e", 0.5196, 0.25, 0.9221]], "relaxed_in": "r²SCAN", "starting_structure": "a calculated one from the Materials Project"}, "values": {"sites": {"Tb": {"Vzz_1e21_V_per_m2": null}, "O1": {"Vzz_1e21_V_per_m2": -0.56, "asymmetry": 0.67, "Vzz_axis": "at 16° to its shortest bond (to Tb)", "isotope": "17O", "quadrupole_coupling_size_MHz": 0.344, "highest_NQR_line_MHz": 0.096}, "O2": {"Vzz_1e21_V_per_m2": 12.5, "asymmetry": 0.08, "Vzz_axis": "towards a neighbouring H", "isotope": "17O", "quadrupole_coupling_size_MHz": 7.75, "highest_NQR_line_MHz": 2.32}, "H": {"Vzz_1e21_V_per_m2": 4.52, "asymmetry": 0.0, "isotope": "2H", "quadrupole_coupling_size_MHz": 0.312, "highest_NQR_line_MHz": 0.234}}}, "ground_state": {"method": "r²SCAN", "program": "our DFT code", "energy_above_hull_meV_per_atom": 0, "magnetic_order_without_4f_moments": "none"}, "notes_on_the_results": {"notes": ["In 10²¹ V/m², Vzz comes out as −3.74 (asymmetry 0.02) at Tb. That isn't given as a value, since the 4f electrons are frozen as a round shell, which leaves out their own gradient.", "By Löwdin's projections, O1's p orbital along the axis of Vzz holds 1.67 electrons, and the two across it 1.67 each on average; O2's p orbital along the axis of Vzz holds 1.48 electrons, and the two across it 1.79 each on average. These counts move charge from anions to cations, so they compare only between sites with like neighbours, and to about 0.03 electron. In our tests such counts followed large changes of a gradient, but not always those of about 10%."]}, "run_times": {"this_property": ["Our DFT code, r²SCAN single point with electric field gradients (8 atoms, 420 k-points): 8 s on 4 vCPUs (AMD EPYC).", "Our DFT code, r²SCAN single point (8 atoms, 420 k-points): 11 s on 4 vCPUs (AMD EPYC).", "Together these used 76 vCPU-seconds."]}}